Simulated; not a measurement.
{"formula": "Ca3Nb4O12F2", "space_group": "R-3m", "property": "elastic stiffness", "method": {"name": "r²SCAN, from the stresses under strains of about 1% with the atoms relaxed, at 0 K", "program": "dft", "known_error": "In our tests of r²SCAN on semiconductors and insulators without moments, the bulk modulus was typically 6% from the measured one (167 crystals), and the shear modulus 4%, mostly too high (57)."}, "notes": ["The constants are the independent ones, in Voigt's notation, with x along a and y in the plane of a and b.", "The first three moduli are a polycrystal's, as Hill's means of Reuss's and Voigt's bounds, and they give the sound speeds and the Debye temperature. The hydrostatic bulk modulus is a single crystal's, in the limit of zero pressure. The minimum conductivity is Cahill's estimate of what vibrations alone would carry in the same solid fully disordered, at high temperature, and isn't the crystal's.", "An elastically stable crystal can still have unstable vibrations.", "The remaining notes are on the crystal's structure and ground state.", "In a wide-gap oxide of Ti, V, Nb, Ta, Mo or W, the gap in r²SCAN is typically 0 to 15% below the measured edge of absorption, by our tests."], "values": {"bulk_modulus_GPa": 135, "shear_modulus_GPa": 90.1, "young_modulus_GPa": 221, "poisson_ratio": 0.23, "elastically_stable": true, "elastic_constants_GPa": {"C11": 267, "C12": 70.1, "C13": 73.2, "C33": 252, "C44": 82.7, "C14": 9.1}, "density_g_per_cm3": 4.23, "hydrostatic_bulk_modulus_GPa": 135, "bulk_modulus_bounds_GPa": [135, 135], "shear_modulus_bounds_GPa": [89.4, 90.7], "universal_anisotropy_index": 0.07, "bulk_over_shear_modulus": 1.5, "young_moduli_along_x_y_z_GPa": [234, 234, 220], "linear_compressibilities_along_x_y_z_per_TPa": [2.41, 2.41, 2.57], "longitudinal_sound_speed_km_per_s": 7.77, "transverse_sound_speed_km_per_s": 4.61, "mean_sound_speed_km_per_s": 5.11, "debye_temperature_K": 639, "minimum_lattice_thermal_conductivity_W_per_m_K": 1.7}, "structure": {"cell": {"a": 7.425, "c": 17.81}, "sites": [["Ca", "9d", 0.5, 0, 0.5], ["Nb", "3b", 0, 0, 0.5], ["Nb", "9e", 0.5, 0, 0], ["O", "18h", 0.1234, 0.8766, 0.6913], ["O", "18h", 0.1304, 0.8696, 0.4417], ["F", "6c", 0, 0, 0.1379]], "relaxed_in": "r²SCAN", "starting_structure": "a calculated one from the Materials Project"}, "ground_state": {"method": "r²SCAN", "program": "dft", "energy_above_hull_meV_per_atom": 39, "magnetic_order": "none"}, "notes_on_the_results": {"notes": ["The remaining notes are on the crystal's structure and ground state.", "Another structure of this formula, in space group P4_332, lies 17 meV per atom below the crystal."]}, "run_times": {"this_property": ["r²SCAN relaxation in a fixed cell for the elastic constants, 5 runs (21 atoms, 4×4×4 k-mesh): from 12 s (3 steps) to 16 s (4 steps) on 16 vCPUs (AMD EPYC), summing to 66 s."]}}